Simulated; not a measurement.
{"formula": "Ce2HSe2F", "space_group": "P-6m2", "property": "relaxed structure and formation energy", "method": {"name": "r²SCAN", "program": "dft", "known_error": "On compounds other than oxides and halides in our tests, it missed measured formation enthalpies by 0.06 eV per atom and volumes by 1.6% on average. Its competing phases and elements may have used any of our builds. Put on one zero, their energies agreed within 0.13 meV per atom in nine of ten, but about one magnetic run in fifty ended in another state."}, "notes": ["A learned potential took the relaxation's first steps, and DFT finished it. No distortion of lower symmetry was looked for, except any that an order of spins or orbitals brings, so the crystal may be unstable against one.", "The hull is built from a list of measured and predicted phases of these elements, in the same method. Most of those were relaxed by a learned potential and then loosely by DFT, which in a few left the potential's cell as it was.", "A label such as Ce1 counts that element's sites, in the structure's order.", "The formation energy is relative to fcc Ce, H₂ molecules, trigonal Se and F₂ molecules.", "Our list of phases has no other structure of this formula, so none was compared.", "r²SCAN leaves the 4f electron of trivalent Ce at the Fermi level, which can make an insulator a metal. A partly filled 4f shell has several states in r²SCAN, and a calculation can end in one that is up to 0.1 eV per atom above the lowest.", "Beside the open 4f shell of trivalent Ce, Eu or Yb, the gap in r²SCAN usually opens at the 4f levels, and was 4 to 8 times too narrow in our tests on five oxides.", "r²SCAN can choose the wrong magnetic order, or give one to a crystal that really has none.", "The moment on Ce is the spin alone, without the orbital moment, which opposes the spin and is usually larger."], "caution": "Some of these results are doubtful; see the notes after them.", "values": {"formation_energy_eV_per_atom": -2.443, "energy_above_hull_meV_per_atom": 6, "cohesive_energy_eV_per_atom": 5.15, "band_gap_eV": 0.36, "density_g_per_cm3": 6.37, "volume_Å3_per_atom": 19.92, "magnetic_order": "ferromagnetic", "kind_of_order_is_decided_in_this_method": false, "net_moment_μB_per_formula_unit": 2.0, "dimensions_of_bonding": 3, "is_polar": false, "nearest_neighbours_Å": {"Ce–F": 2.39, "Ce–H": 2.39, "Ce–Se": 3.1}, "neighbours": {"Ce1": "3 F at 2.39 Å and 6 Se at 3.16 Å", "Ce2": "3 H at 2.39 Å and 6 Se at 3.10 Å", "H": "3 Ce at 2.39 Å", "Se": "6 Ce (3 at 3.10 and 3 at 3.16 Å)", "F": "3 Ce at 2.39 Å"}, "lowest_mixture_of_other_formulas": [{"formula": "CeSeF", "space_group": "P4/nmm", "share_of_atoms": 0.5, "formation_energy_eV_per_atom": -3.233, "structure_is_by_analogy": true}, {"formula": "CeHSe", "space_group": "P6_3/mmc", "share_of_atoms": 0.5, "formation_energy_eV_per_atom": -1.666, "structure_is_from": "the Materials Project"}], "energy_above_that_mixture_meV_per_atom": 6}, "structure": {"cell": {"a": 4.132, "c": 8.084}, "sites": [["Ce", "1a", 0, 0, 0], ["Ce", "1d", "1/3", "2/3", 0.5], ["H", "1b", 0, 0, 0.5], ["Se", "2i", "2/3", "1/3", 0.2555], ["F", "1c", "1/3", "2/3", 0]], "relaxed_in": "r²SCAN", "before_relaxation": {"source": "a calculated one from the Open Quantum Materials Database", "space_group": "P-6m2", "cell": {"a": 4.153, "c": 8.066}, "sites": [["Ce", "1a", 0, 0, 0], ["Ce", "1d", "1/3", "2/3", 0.5], ["H", "1b", 0, 0, 0.5], ["Se", "2i", "2/3", "1/3", 0.255], ["F", "1c", "1/3", "2/3", 0]]}}, "notes_on_the_results": {"notes": ["Opposed spins lay about as low or lower in the rougher runs, and that order may not have been relaxed in the structure by which parallel spins then gained, so the kind of order isn't decided.", "Through its 6 Se and 3 F, Ce1 shares faces with 6 Ce, edges with 6 Ce, and corners with 6 Ce. Through its 3 H and 6 Se, Ce2 shares faces with 6 Ce, edges with 6 Ce, and corners with 6 Ce.", "Relaxing the crystal in its magnetic order failed or led to another order, so its structure is not its own minimum.", "A distortion to a lower symmetry shifts atoms by up to 0.03 Å, which is averaged out in the structure that is given. Before that averaging, Ce1 has 3 F (2 at 2.37 and 1 at 2.41 Å).", "Whether the band gap is direct is left open, since the calculated cell, of 24 atoms, is nearly 4 copies of a smaller one, whose bands it folds together."]}, "run_times": {"relaxation_and_ground_state": ["The learned potential PET-MAD, first guess at the structure, which DFT may not use (6 atoms): 12 s on 4 vCPUs (AMD EPYC).", "r²SCAN single point, 9 runs (6 atoms, spin-polarised): from 59 s (108 k-points) to 14 min (405 k-points) on 4 vCPUs (Intel Xeon), summing to 43 min.", "r²SCAN single point, 16 runs (spin-polarised): from 22 s (12 atoms, 243 k-points, light settings) to 47 min (24 atoms, 180 k-points) on 16 vCPUs, summing to 2.8 h.", "r²SCAN relaxation, 12 runs (spin-polarised): from 2.1 min (6 atoms, 405 k-points, 5 steps) to 32 min (24 atoms, 180 k-points, 5 steps) on 16 vCPUs, summing to 2.0 h.", "r²SCAN single point (6 atoms, 405 k-points, light settings): 9 s on 4 vCPUs (Intel Xeon).", "r²SCAN relaxation, stopped by an error (24 atoms, 36 k-points, spin-polarised): 3.1 min on 16 vCPUs (Intel Xeon).", "r²SCAN single point with band energies, 4 runs (24 atoms, 180 k-points, spin-polarised): from 21 min (bands at 7 k-points) to 28 min (bands at 73 k-points) on 16 vCPUs (Intel Xeon), summing to 97 min.", "Together these used 107 vCPU-hours."]}}